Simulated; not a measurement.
{"formula": "Ag2BO2F", "space_group": "Cmcm", "property": "dielectric response", "method": {"name": "r²SCAN perturbation theory, at 0 K", "program": "dft", "known_error": "In our tests against measurements, in r²SCAN, electronic permittivities under 5, in transition metals' compounds, were typically 10% off (4 crystals), and static ones under 20 were 4% off (85, mostly measured at room temperature)."}, "notes": ["The indices and the reflectance, at normal incidence, hold well below the gap and above the vibrations, and the polarisability is by Clausius and Mossotti's relation. A single permittivity is a mean over directions, and the single index and the reflectance follow from the mean electronic permittivity. The principal indices are listed lowest first, and the birefringence is their spread.", "Tensors have x along a and y in the plane of a and b, and a Born tensor is that of the atom at its site's listed position, with a row for each direction of the field.", "The listed frequencies are harmonic, at Γ and transverse, with each degenerate set given once, and a negative one is imaginary. Stability away from Γ wasn't calculated.", "The remaining notes are on the crystal's structure and ground state.", "r²SCAN puts Cu's and Ag's filled d levels too high, so such a compound's gap is typically 0.8 to 1.5 eV too narrow, and can close."], "caution": "Some of these results are doubtful; see the notes after them.", "values": {"static_permittivity": 7.47, "electronic_permittivity": 3.42, "ionic_permittivity": 4.04, "refractive_index": 1.85, "principal_refractive_indices": [1.811, 1.866, 1.874], "birefringence": 0.063, "reflectance_below_the_gap": 0.089, "electronic_polarisability_Å3_per_formula_unit": 9.57, "static_permittivity_tensor": [[5.87, 0, 0], [0, 5.06, 0], [0, 0, 11.5]], "electronic_permittivity_tensor": [[3.28, 0, 0], [0, 3.51, 0], [0, 0, 3.48]], "born_charges_e": [{"site": "Ag", "mean": 1.1, "tensor": [[1.12, 0.33, 0], [0.49, 1.26, 0], [0, 0, 0.93]]}, {"site": "B", "mean": 2.27, "tensor": [[4.15, 0, 0], [0, 2.06, 0], [0, 0, 0.58]]}, {"site": "O", "mean": -1.71, "tensor": [[-2.67, -0.49, 0], [-0.46, -1.47, 0], [0, 0, -1.0]]}, {"site": "F", "mean": -1.04, "tensor": [[-1.05, 0, 0], [0, -1.64, 0], [0, 0, -0.44]]}], "infrared_active_frequencies_cm-1": [56, 70, 79, 100, 219, 284, 366, 602, 615, 634, 905, 1180, 1395], "permittivity_that_each_adds": [1.51, 0.2, 0.38, 1.11, 0.08, 0.19, 0.17, 0.03, 0.01, 0.04, 0.01, 0.09, 0.23], "other_optical_frequencies_cm-1": [-3, 13, 31, 66, 68, 69, 69, 112, 117, 126, 197, 200, 294, 355, 602, 608, 645, 900, 1235, 1388], "highest_polar_longitudinal_frequency_cm-1": 1536}, "structure": {"cell": {"a": 10.316, "b": 6.307, "c": 5.518}, "sites": [["Ag", "8g", 0.2232, 0.072, 0.25], ["B", "4c", 0, 0.6919, 0.25], ["O", "8g", 0.1169, 0.7857, 0.25], ["F", "4c", 0, 0.4723, 0.25]], "relaxed_in": "r²SCAN", "starting_structure": "a calculated one from the Alexandria database"}, "ground_state": {"method": "r²SCAN", "program": "dft", "energy_above_hull_meV_per_atom": 89, "magnetic_order": "none"}, "notes_on_the_results": {"notes": ["Of the 4.04 that the ions add to the mean permittivity, 1.51 comes from the vibration at 56 cm⁻¹ (kinetic energy 74% F and 15% Ag), 1.11 from that at 100 cm⁻¹ (71% O and 16% F) and 0.38 from that at 79 cm⁻¹ (87% Ag).", "The lowest optical vibration's kinetic energy is 79% Ag and 11% O, and the highest one's 73% B and 27% O.", "The lowest frequency is too near zero to tell whether the crystal would distort, since for such a vibration a real one under 20 cm⁻¹ can't be told from an imaginary one.", "The structure's symmetry forbids piezoelectricity."]}, "run_times": {"this_property": ["r²SCAN DFPT Γ-point phonons, permittivity and Born charges with their ground state (12 atoms, 96 k-points, 384-point k-mesh for the field's response in a reduced basis): 6.7 min on 16 vCPUs (AMD EPYC)."]}}